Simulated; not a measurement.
{"formula": "NaVSe2", "space_group": "R-3m", "property": "plasma frequency and Fermi velocity", "method": {"name": "r²SCAN", "program": "The DFT code and BoltzTraP2 26.3.1", "known_error": "In our tests on 28 metals, its plasma frequencies missed the measured ones by 13% in the median and were mostly too high, most of all in the magnets Fe and FeSn, at 1.7 and 2.6 times the measured."}, "notes": ["BoltzTraP2 interpolated the bands from 5348 irreducible k-points. The sums over the Fermi surface are at 300 K, without spin–orbit coupling, averaged over magnetic domains. The plasma frequency is Drude's, unscreened. All electrons are taken to have one mean free path λ, which isn't calculated. Correlations that make electrons heavier are left out.", "These are the figures of the magnetic order that is given, and can change much with that order.", "The remaining notes are on the crystal's structure and ground state.", "Without a U, r²SCAN can turn an insulating sulfide or selenide with moments into a metal, as r²SCAN did GaV₄S₈ in our tests, though most such metals had no gap in HSE06 either.", "r²SCAN can give a metal moments that are too large, or that the real one lacks, and can choose the wrong order."], "caution": "Some of these results are doubtful; see the notes after them.", "values": {"plasma_frequency_eV": 0.77, "rms_fermi_velocity_1e5_m_per_s": 1.94, "resistivity_times_mean_free_path_1e-16_ohm_m2": 184, "lowest_plasma_frequency_eV": 0.37, "highest_plasma_frequency_eV": 0.91, "resistivity_times_mean_free_path_along_best_axis_1e-16_ohm_m2": 142, "resistivity_times_mean_free_path_along_worst_axis_1e-16_ohm_m2": 459, "spin_polarisation_of_current_percent": 100}, "structure": {"cell": {"a": 3.754, "c": 20.597}, "sites": [["Na", "3a", 0, 0, 0], ["V", "3b", 0, 0, 0.5], ["Se", "6c", 0, 0, 0.2361]], "relaxed_in": "r²SCAN", "starting_structure": "a calculated one from the Materials Project"}, "ground_state": {"method": "r²SCAN", "program": "dft", "energy_above_hull_meV_per_atom": 0, "magnetic_order": "ferromagnetic", "kind_of_order_is_decided_in_this_method": false}, "notes_on_the_results": {"notes": ["The plasma frequency is 0.91 eV in the ab plane and 0.37 along c, with a root mean square of 0.77.", "The resistivity times λ is 142 × 10⁻¹⁶ Ω m² in the ab plane and 459 along c, with a harmonic mean of 184.", "The mean plasma frequency is 0.77 eV for the majority spin and 0.00 eV for the minority spin, which add in squares. In these sums the two spins have 0.13 and 0.00 states per eV and atom. With one relaxation time, the current's spin polarisation is 100%, in favour of the majority spin.", "In this method it has few carriers, whose number rests on a slight overlap of the bands, so these figures are only rough.", "The remaining notes are on the crystal's structure and ground state.", "The magnetic order is undecided, since an order that lay near or below parallel spins in rougher runs has no final run on this structure.", "A distortion to a lower symmetry strains the crystal by up to 1.4%, which is averaged out in the structure that is given."]}, "run_times": {"this_property": ["r²SCAN single point with band energies, 11 runs (4 atoms, 2,592 k-points, spin-polarised): from 27 s to 46 s (both of those: bands at 320 k-points) on 16 vCPUs (AMD EPYC), summing to 6.2 min.", "BoltzTraP2, band interpolation and Boltzmann transport, 3 runs (4 atoms, 6 bands): from 5 s (275 irreducible k-points) to 22 s (2,017 irreducible k-points) on 4 vCPUs (AMD EPYC), summing to 32 s.", "BoltzTraP2, band interpolation and Boltzmann transport (4 atoms, 6 bands, 5,348 irreducible k-points): 76 s on 32 vCPUs (AMD EPYC).", "Together these used 2.4 vCPU-hours."]}}